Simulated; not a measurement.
{"formula": "Nb5Si3", "space_group": "P6_3/mcm", "property": "dilute substitutional solute", "of": {"solute": "Ni"}, "method": {"name": "r²SCAN supercell, relaxed in a fixed cell and corrected for its strain", "program": "dft", "known_error": "In pure non-magnetic metals, plain r²SCAN missed 22 measured heats of solution by 0.13 eV on average and up to 0.5, 32 changes of volume by 0.6 Å³ and up to 3.8, with transition metals' the worst, and 18 bindings with a vacancy by 0.07 eV and up to 0.2, and all three heats at saturation were 0.3 to 0.7 eV too high; no compound was checked."}, "notes": ["One atom of Ni took the place of one of Si or Nb in a supercell of 96 atoms that repeats every 10.5 Å, and the atoms were relaxed in the fixed cell. Each of three unlike sites was calculated.", "An element's sites are numbered in the order in which the structure lists them.", "The remaining notes are on the crystal's structure and ground state.", "A real form can lie above another if it is made at high pressure or temperature. DFT can also misrank two forms, as r²SCAN puts rutile above anatase, and hcp Co above bcc."], "structure": {"cell": {"a": 7.557, "c": 5.25}, "sites": [["Nb", "4d", "1/3", "2/3", 0], ["Nb", "6g", 0.2506, 0, 0.25], ["Si", "6g", 0.607, 0, 0.25]], "relaxed_in": "r²SCAN", "starting_structure": "a calculated one from the Materials Project"}, "values": {"replaces": "Si", "heat_of_solution_from_its_element_eV": 0.13, "chemical_potential_of_the_replaced_atom_for_that_heat_from_its_element_eV": -1.37, "heat_of_solution_at_saturation_eV": 0.76, "change_of_volume_Å3_per_solute_atom": -1.1}, "ground_state": {"method": "r²SCAN", "program": "dft", "energy_above_hull_meV_per_atom": 107, "magnetic_order": "none"}, "notes_on_the_results": {"notes": ["Its heat of solution on Si is 0.13 eV, counted from ferromagnetic fcc Ni (space group Fm-3m). By these energies the host lies above a mixture of other phases, and so can't grow in equilibrium. The conditions that those would set stand in for its growth, with a chemical potential, counted from the element at 0 K, of −1.37 eV for Si. The heat would be 0.73 eV on Nb1 and 1.09 eV on Nb2. At saturation the heat on Si is 0.76 eV, with chemical potentials, counted from the elements at 0 K, of −0.64 eV for Ni and −1.37 eV for Si, in equilibrium with solid Nb₃Si₂ from the Materials Project, solid Nb₂Si (structure by analogy) and solid NbNiSi from the Materials Project. That heat depends on how stable solid Nb₂Si really is, for which only a predicted structure was used. The higher the heat at saturation, the less dissolves. The host lies 46 meV per atom above its competing phases of other formulas, and is taken as level with them for the chemical potentials, which is a convention: setting them by the host and some of those phases could move a heat by many times that much.", "With the Ni on Si, relaxing moves the nearest atoms: 9 Nb by between 0.13 Å inwards and 0.04 Å outwards; 2 Si by 0.05 Å inwards on average. The Ni ends 0.11 Å off the site, and as nearest neighbours has 9 Nb at 2.59 to 2.77 Å and 2 Si at 2.96 to 2.99 Å. By the cell's stress and the host's bulk modulus, each atom of Ni would shrink the crystal by 1.1 Å³, or 7% of a mean atom's volume. The solute is set against the supercell relaxed without it, which lies 0.08 eV under the undistorted crystal. The Ni has next to no moment.", "On Nb1 the Ni would change the volume by −7.3 Å³, and has 6 Si at 2.40 to 2.94 Å and 2 Nb at 2.61 Å. On Nb2 it would change the volume by −4.6 Å³, and has 5 Si at 2.47 to 2.79 Å.", "No site between the atoms was calculated. Each cell was relaxed again after the Ni had been pushed 0.3 Å off its place, so that no symmetry could hold it. That lowered the cell's energy by 0.06 eV for the lone Ni on Si and 0.14 eV for the lone Ni on Nb1, and the results above are for those forms. A lower form may still have been missed. Zero-point motion and the entropy of vibrations are left out.", "The remaining notes are on the crystal's structure and ground state.", "The crystal lies 107 meV per atom above another structure of this formula, a measured one (COD 1528784) in space group I4/mcm."]}, "run_times": {"this_property": ["Choice of a supercell: 2 s on 16 vCPUs (AMD EPYC).", "r²SCAN single point, 21 runs: from 11 s (16 atoms, 900 k-points) to 11 min (96 atoms, 150 k-points) on 16 vCPUs, summing to 88 min.", "r²SCAN relaxation in a fixed cell, 24 runs (96 atoms, 12 k-points): from 46 s (5 steps) to 9.1 min (spin-polarised, 13 steps) on 16 vCPUs (AMD EPYC), summing to 86 min.", "Together these used 46 vCPU-hours.", "Its runs, timed or not, include those on the perfect crystal, but not any shared ones behind its elements' energies and its competing phases."]}}